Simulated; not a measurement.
{"formula": "BaSrAuSb", "space_group": "F-43m", "property": "spin–orbit splittings at the band edges", "method": {"name": "r²SCAN with spin–orbit coupling", "program": "dft", "known_error": "In our tests on 11 semiconductors with no atom heavier than tellurium, r²SCAN's split-off energies were typically 5% under the measured ones (in Carrier and Wei, arXiv:cond-mat/0403409), while its gaps are usually too narrow, and its spin splittings have had only one test against measurement (Sakano et al., arXiv:1205.3005)."}, "notes": ["The bands, and so the gap, were made self-consistent with spin–orbit coupling, with no atom moved.", "Coordinates of k are in the reciprocal axes of the conventional cell.", "The remaining notes are on the crystal's structure and ground state.", "Without spin–orbit coupling, a narrow gap in r²SCAN+rVV10 of a compound of Sb, Te, Hg or Tl can be too wide as well as too narrow."], "structure": {"cell": {"a": 8.028}, "sites": [["Ba", "4a", 0, 0, 0], ["Sr", "4b", 0.5, 0.5, 0.5], ["Au", "4c", 0.25, 0.25, 0.25], ["Sb", "4d", 0.75, 0.75, 0.75]], "relaxed_in": "r²SCAN+rVV10", "starting_structure": "a calculated one from the Alexandria database"}, "values": {"r²SCAN_gap_without_the_coupling_eV": 0.86, "r²SCAN_gap_with_the_coupling_eV": 0.8, "valence_top_at": "near k = (0.47, 0.47, 0.46)", "conduction_bottom_at": "near k = (0.42, 0.01, 0)", "valence_spin_splitting_meV": 6, "valence_spin_splitting_coefficient_α_eV_Å": 0.46, "conduction_spin_splitting_meV": 1}, "ground_state": {"method": "r²SCAN+rVV10", "program": "dft", "energy_above_hull_meV_per_atom": 29, "magnetic_order": "none"}, "notes_on_the_results": {"notes": ["Without the coupling, neither edge is a threefold level that lies clear of the other bands, so no split-off energy is given.", "Spins at the valence edge: the band's two branches lie 6.0 meV apart. The edge lies 0.040 Å⁻¹ from L, where time reversal makes them meet, and 1.8 meV higher than the band there. Near L they part by 2αk, with a linear coefficient α of 0.46 eV Å across [1 1 1] and next to nothing along it. The edge's offset is partly in a direction with less splitting, and parts the levels only as 0.007 Å⁻¹ would at the largest α. The spins circle round the point at right angles to k, in Rashba's pattern. Their component along any one axis makes up at most 50% of their squared length, with each direction of k weighted by its splitting squared. The points that are equivalent to it, or nearly, have other axes, and over them all the share is 33%. Rashba's pattern makes up 100% of the spins' squared length, with the same weights.", "Spins at the conduction edge: the band's two branches lie 1.1 meV apart. The edge is a valley away from the k-points at which time reversal makes them meet, so it has no linear coefficient. Of such points the band comes nearest to the edge at L, 138 meV higher, near which its branches part by 2αk, with α of 0.80 eV Å across [1 1 1] and next to nothing along it."]}, "run_times": {"this_property": ["r²SCAN single point, 2 runs (4 atoms): 5 s (4×4×4 k-mesh) and 6 s (7×7×7 k-mesh) on 4 vCPUs (AMD EPYC).", "r²SCAN single point with band energies, 5 runs (4 atoms, 4×4×4 k-mesh): from 6 s (bands at 6 k-points) to 11 s (bands at 44 k-points) on 4 vCPUs (AMD EPYC), summing to 43 s.", "r²SCAN+SOC single point with band energies (4 atoms, 4×4×4 k-mesh, with a search for the band edges over many further k-points): 17 s on 16 vCPUs (AMD EPYC).", "Together these used 8.1 vCPU-minutes."]}}